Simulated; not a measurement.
{"formula": "BaAu2GeS4", "space_group": "I222", "property": "lattice thermal conductivity", "of": {"temperature_K": 300}, "method": {"name": "the phonons' Boltzmann equation with three-phonon, four-phonon and isotope scattering, and wave-like tunnelling between branches, on forces from r²SCAN+rVV10", "program": "The DFT code, phono3py 4.13 and FourPhonon 1.3, with our own scripts for the force constants", "known_error": "In our test of r²SCAN near 300 K on 44 crystals that are bonded in three dimensions, it lay typically 13% above single crystals' measured values and 50% above polycrystals', and one in ten was off by a factor of 2."}, "notes": ["The crystal is taken as perfectly ordered, and any mixing of its elements on one kind of site, as in a solid solution, would usually lower the conductivity, and greatly if their masses differ widely.", "The conductivity is a mean over directions, for the perfect lattice as it is at 0 K, whether or not that survives to this temperature.", "The force constants were fitted to the forces in 178 randomly displaced supercells, with Born charges found by perturbation theory with r²SCAN.", "The strongest bonds set the cubic forces' share, which says little of a loosely held atom.", "The carriers' medians are weighted by the heat that each mode carries, and that of the free path needn't be the product of the other two. These medians follow whichever modes still carry the heat, so more scattering can raise them.", "The carriers' speed along a direction is only its part that way, and the figures that name no direction are of the mean.", "Branches are counted from the lowest at each wavevector.", "The phonons' mesh has 1,386 wavevectors, and a listed mode's share of the heat is that of all its equivalent wavevectors together. The modes nearest Γ also stand for the longer waves that the mesh misses, so their shares, and those of the lowest frequencies, depend on the mesh.", "Tunnelling between branches is in the conductivity, and is left out of the shares of the heat and of the medians.", "Wavevectors q are in the reciprocal axes of the conventional cell.", "The values leave out spin–orbit coupling."], "caution": "The crystal's structure or ground state is in some doubt; see the notes after the results.", "structure": {"cell": {"a": 6.365, "b": 7.697, "c": 8.048}, "sites": [["Ba", "2a", 0, 0, 0], ["Au", "4j", 0, 0.5, 0.1805], ["Ge", "2c", 0, 0, 0.5], ["S", "8k", 0.1976, 0.1696, 0.6636]], "relaxed_in": "r²SCAN+rVV10", "starting_structure": "a calculated one, made by putting other elements into a structure from the Materials Project or the Crystallography Open Database and relaxing it with the learned potential PET-OMat"}, "values": {"conductivity_W_per_m_K": 1.4, "conductivity_by_axis_W_per_m_K": {"a": 2.4, "b": 0.67, "c": 1.2}, "isotopically_pure_conductivity_W_per_m_K": 1.4, "conductivity_in_100_nm_grains_W_per_m_K": 1.1, "conductivity_by_axis_within_one_100_nm_grain_W_per_m_K": {"a": 1.9, "b": 0.51, "c": 0.9}, "frequency_below_which_heat_is_carried_in_100_nm_grains_cm-1": {"50%": 34, "90%": 73}, "percent_of_heat_by_the_lowest_three_branches_in_100_nm_grains": 62, "lattice_thermal_diffusivity_mm2_per_s": 0.93, "isochoric_heat_capacity_MJ_per_m3_K": 1.54, "heat_carriers": {"median_free_path_nm": 14, "median_speed_km_per_s": 1.3, "median_lifetime_ps": 11, "percent_of_heat_capacity_that_carries_half_the_heat": 2.0}, "heat_carriers_along_the_best_direction": {"median_speed_km_per_s": 1.2, "median_lifetime_ps": 9.5, "percent_of_heat_capacity_that_carries_half_the_heat": 1.9}, "heat_carriers_along_the_worst_direction": {"median_speed_km_per_s": 0.96, "median_lifetime_ps": 15, "percent_of_heat_capacity_that_carries_half_the_heat": 0.42}, "frequency_below_which_heat_is_carried_cm-1": {"50%": 27, "90%": 69}, "percent_of_heat_by_frequency_cm-1": {"0 to 10": 8, "10 to 20": 23, "20 to 30": 21, "30 to 40": 13, "40 to 50": 6, "50 to 60": 7, "60 to 70": 12, "70 to 80": 3, "80 to 90": 1, "over 90": 5}, "percent_of_heat_by_branch": {"1": 25, "2": 24, "3": 21, "4": 2, "5": 3, "6": 4, "7 to 24": 21}, "modes_that_carry_the_most_heat": [{"branch": 3, "at": "q = (1/11, 0, 0)", "equivalent_wavevectors": 2, "frequency_cm-1": 18, "speed_km_per_s": 3.6, "lifetime_ps": 64, "percent_of_heat": 3.0}, {"branch": 2, "at": "q = (1/11, 0, 1/7)", "equivalent_wavevectors": 4, "frequency_cm-1": 14, "speed_km_per_s": 1.8, "lifetime_ps": 100, "percent_of_heat": 2.4}, {"branch": 3, "at": "q = (1/11, 0, 1/7)", "equivalent_wavevectors": 4, "frequency_cm-1": 23, "speed_km_per_s": 3.0, "lifetime_ps": 30, "percent_of_heat": 2.0}, {"branch": 3, "at": "q = (0, 0, 1/7)", "equivalent_wavevectors": 2, "frequency_cm-1": 17, "speed_km_per_s": 2.6, "lifetime_ps": 54, "percent_of_heat": 1.9}, {"branch": 3, "at": "q = (1/11, 1/9, 1/7)", "equivalent_wavevectors": 8, "frequency_cm-1": 26, "speed_km_per_s": 2.8, "lifetime_ps": 18, "percent_of_heat": 1.9}, {"branch": 1, "at": "q = (1/11, 0, 0)", "equivalent_wavevectors": 2, "frequency_cm-1": 7, "speed_km_per_s": 1.5, "lifetime_ps": 220, "percent_of_heat": 1.8}, {"branch": 2, "at": "q = (1/11, 1/9, 1/7)", "equivalent_wavevectors": 8, "frequency_cm-1": 15, "speed_km_per_s": 1.7, "lifetime_ps": 46, "percent_of_heat": 1.7}, {"branch": 2, "at": "q = (0, 0, 1/7)", "equivalent_wavevectors": 2, "frequency_cm-1": 9, "speed_km_per_s": 1.5, "lifetime_ps": 140, "percent_of_heat": 1.6}], "heat_capacity_weighted_anharmonic_linewidth_percent_of_frequency": 3.3, "cubic_forces_at_classical_thermal_displacements_percent_of_harmonic": 20, "four_phonon_percent_of_heat_carrying_phonons_scattering": 12, "tunnelling_percent_of_conductivity": 5}, "ground_state": {"method": "r²SCAN+rVV10", "program": "dft", "energy_above_hull_meV_per_atom": 16, "magnetic_order": "none"}, "notes_on_the_results": {"notes": ["The conductivity would be 14% higher without four-phonon scattering, and 1% lower in the relaxation-time approximation.", "Our own correction for the longest sound waves, which phono3py's mesh samples poorly, gives 10% of the conductivity.", "The grains' walls are taken to scatter every phonon. The conductivity in grains includes 0.07 W/(m K) of tunnelling, which was calculated again with the walls' scattering added to the modes' widths. The values by axis within one grain include tunnelling.", "Tunnelling isn't calculated again for the mean values without four-phonon scattering and with one isotope of each element, but is held at 0.07 W/(m K).", "By the fitted force constants, the lowest optical mode at Γ is 38 cm⁻¹, with 53% of its kinetic energy on Ba, 31% on Au and 14% on S; and the lowest mode of the waves that double the cell, at q = (1/2, 1/2, 0), is 19 cm⁻¹, with 48% of its kinetic energy on Au, 27% on S, 13% on Ba and 12% on Ge. Under 40 cm⁻¹ the fit can be off by tens of cm⁻¹, and can hide a weak instability. A mode can be low because its atoms are heavy, so these shares needn't show which atom is held most loosely.", "A separate calculation of its harmonic spectrum, by frozen waves, found no imaginary mode at its own wavevectors.", "The remaining notes are on the crystal's structure and ground state.", "The crystal lies 16 meV per atom above another structure of this formula, one built by analogy with a form of BaAu₂SnS₄, in space group C222_1.", "At its size, the gap in r²SCAN+rVV10 is typically 20 to 40% too narrow, by our tests, and can be under half the real one."]}, "run_times": {"this_property": ["Drawing of randomly displaced supercells: 1 s on 4 vCPUs (AMD EPYC).", "r²SCAN+rVV10 single point, 146 runs: from 6 s (40 atoms, 6 k-points) to 22 s (24 atoms, 18 k-points) on 16 vCPUs, summing to 26 min.", "r²SCAN+rVV10 single point, 36 runs (24 atoms): from 12 s (9 k-points) to 18 s (12 k-points) on 4 vCPUs (AMD EPYC), summing to 9.3 min.", "r²SCAN DFPT permittivity and Born charges with their ground state (8 atoms, 5×5×5 k-mesh, further k-points of its own for the field's response): 24 s on 16 vCPUs (AMD EPYC).", "phono3py and FourPhonon, phonon Boltzmann transport with three-phonon scattering and randomly sampled four-phonon processes, after a fit of force constants to given forces (8 atoms, 1,386 three-phonon q-points): 4.9 min on 16 vCPUs (Intel Xeon).", "Together these used 8.9 vCPU-hours."]}}